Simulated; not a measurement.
{"material": "Si₀.₃₇₅Ge₀.₆₂₅/Ge₀.₉₀₆₂₅Sn₀.₀₉₃₇₅ on Ge(001)", "family": "junctions of silicon, germanium and tin", "design": {"substrate": "Ge", "face": "001", "first": "Si0.375Ge0.625", "second": "Ge0.90625Sn0.09375"}, "junction": "Si₀.₃₇₅Ge₀.₆₂₅/Ge₀.₉₀₆₂₅Sn₀.₀₉₃₇₅ on Ge(001)", "substrate": "Ge", "face": "001", "method": "VASP. Each layer is strained to the substrate's lattice and relaxed in r²SCAN+rVV10. Its band edges are HSE06's, plus the shift that spin–orbit coupling gives the valence edge in r²SCAN. A superlattice of the two, relaxed in r²SCAN, lines them up. An alloy's conduction edge is the centre of its lowest unfolded valley. Its valence edge comes from the centre of its cell's three top levels, split again by the standard three-band formula, with its parents' calculated splitting under this strain and the cell's own strength of spin–orbit coupling.", "check_against_measurements": {"summary": "Against 19 measured junctions on (001), the barrier for holes missed by 0.10 eV on average, which passed narrowly. Most were measured by only one laboratory each, 17 have pure silicon as one side, and only three differ in tin, by up to 10%. The four barriers for electrons all join silicon to alloys with at most 35% germanium, so those in germanium-rich or tin alloys are unchecked, as are junctions of germanium with its tin alloys, the (110) face and the gaps.", "properties": {"barrier for holes": {"bar": "met", "least_change_taken_as_resolved": "0.2 eV"}, "barrier for electrons": {"bar": "missed, with only four measured junctions against the six needed, though those were 0.05 eV off on average", "least_change_taken_as_resolved": "0.2 eV"}}}, "limits": "The atoms are at rest and the interfaces abrupt. Each layer is taken as coherent and uniform, whether or not it could be grown so. This method's gaps are mostly too small, by up to about 0.3 eV in cubic III–V compounds, 0.5 in cubic II–VI ones and 0.9 in ZnO, so it can close a narrow gap that is really open. Against the centre of the top levels in cells of 256 atoms, in r²SCAN without spin–orbit coupling, an alloy's valence edge was mostly within 0.04 eV, but up to 0.12 too low in alloys of very unlike anions, whose highest, partly localised level lay up to 0.18 above it. The small cell also mixes the valleys, so the conduction edge can lie 0.3 eV above the cell's lowest level, and is then uncertain by about 0.1.", "definition": "A barrier is the step in energy that a carrier meets in passing from the first layer into the second, as the mean of the superlattice's two interfaces. For electrons it is the second layer's conduction edge less the first's, and for holes the first layer's valence edge less the second's.", "barriers_eV": {"HSE06": {"electrons": 0.16, "holes": -0.337}, "HSE06 with spin–orbit coupling": {"electrons": 0.16, "holes": -0.42}}, "alignment_as_calculated": "of type II, with electrons in the first layer and holes in the second, whose edges lie 0.30 eV apart, though its smaller barrier is near enough to zero for the method's error to change the type", "first_layer": {"material": "Si0.375Ge0.625", "cell": "one special quasirandom structure of 32 atoms", "unstrained_a_by_Vegards_law_A": 5.568, "mean_strain_in_plane_percent": 1.47, "strain_along_growth_axis_percent": -1.3, "mean_tensile_stress_in_plane_GPa": 2.4, "mean_bond_lengths_A": {"Ge–Ge": 2.454, "Si–Ge": 2.413, "Si–Si": 2.381}, "band_gap_eV": {"HSE06": 0.75, "HSE06 with spin–orbit coupling": 0.719}, "HSE06_valleys_above_conduction_edge_eV": {"Δ": [0.29, 0.29, 0.0], "X": [0.38, 0.39, 0.14], "L": [0.34, 0.31, 0.33, 0.33], "Γ": [1.02]}, "splitting_of_top_two_valence_bands_from_its_parents_under_this_strain_eV": 0.155, "small_cells_own_highest_level_above_the_valence_edge_eV": 0.0, "structure_before_relaxing": {"cell_A": [[7.99, 0.0, 0.0], [0.0, 7.99, 0.0], [0.0, 0.0, 10.984]], "symbols": ["Si", "Ge", "Ge", "Ge", "Ge", "Ge", "Si", "Ge", "Si", "Ge", "Si", "Ge", "Ge", "Ge", "Ge", "Ge", "Si", "Si", "Si", "Ge", "Ge", "Ge", "Ge", "Si", "Si", "Ge", "Ge", "Si", "Ge", "Si", "Ge", "Si"], "positions_A": [[0.0, 0.0, 0.686], [1.998, 0.0, 2.06], [1.998, 1.998, 3.432], [0.0, 1.998, 4.806], [0.0, 0.0, 6.179], [1.998, 0.0, 7.552], [1.998, 1.998, 8.925], [0.0, 1.998, 10.298], [0.0, 3.995, 0.686], [1.998, 3.995, 2.06], [1.998, 5.993, 3.432], [0.0, 5.993, 4.806], [0.0, 3.995, 6.179], [1.998, 3.995, 7.552], [1.998, 5.993, 8.925], [0.0, 5.993, 10.298], [3.995, 0.0, 0.686], [5.993, 0.0, 2.06], [5.993, 1.998, 3.432], [3.995, 1.998, 4.806], [3.995, 0.0, 6.179], [5.993, 0.0, 7.552], [5.993, 1.998, 8.925], [3.995, 1.998, 10.298], [3.995, 3.995, 0.686], [5.993, 3.995, 2.06], [5.993, 5.993, 3.432], [3.995, 5.993, 4.806], [3.995, 3.995, 6.179], [5.993, 3.995, 7.552], [5.993, 5.993, 8.925], [3.995, 5.993, 10.298]]}, "structure_after_relaxing": {"cell_A": [[7.99, 0.0, 0.0], [0.0, 7.99, 0.0], [0.0, 0.0, 10.991]], "symbols": ["Si", "Ge", "Ge", "Ge", "Ge", "Ge", "Si", "Ge", "Si", "Ge", "Si", "Ge", "Ge", "Ge", "Ge", "Ge", "Si", "Si", "Si", "Ge", "Ge", "Ge", "Ge", "Si", "Si", "Ge", "Ge", "Si", "Ge", "Si", "Ge", "Si"], "positions_A": [[-0.025, 0.001, 0.714], [2.009, -0.031, 2.034], [2.001, 2.001, 3.412], [-0.035, 1.997, 4.776], [0.004, 0.003, 6.19], [2.011, 0.027, 7.591], [2.029, 1.995, 8.975], [0.024, 1.998, 10.331], [0.003, 3.995, 0.7], [2.009, 4.027, 2.033], [2.027, 5.989, 3.433], [0.023, 5.992, 4.783], [-0.027, 3.991, 6.207], [2.012, 3.968, 7.59], [2.024, 5.996, 8.983], [-0.013, 5.992, 10.356], [4.021, 0.004, 0.665], [5.982, 0.026, 2.026], [5.989, 1.972, 3.383], [4.031, 1.997, 4.773], [3.991, -0.024, 6.152], [5.979, -0.008, 7.568], [5.961, 2.026, 8.946], [3.973, 1.999, 10.33], [3.991, 3.992, 0.651], [5.981, 3.968, 2.026], [5.963, 6.02, 3.405], [3.974, 5.992, 4.779], [4.023, 4.019, 6.168], [5.98, 4.003, 7.566], [5.964, 5.964, 8.953], [4.007, 5.992, 10.352]]}}, "second_layer": {"material": "Ge0.90625Sn0.09375", "cell": "one special quasirandom structure of 32 atoms", "unstrained_a_by_Vegards_law_A": 5.733, "mean_strain_in_plane_percent": -1.45, "strain_along_growth_axis_percent": 1.27, "mean_tensile_stress_in_plane_GPa": -2.1, "mean_bond_lengths_A": {"Ge–Ge": 2.448, "Ge–Sn": 2.568, "Sn–Sn": 2.7}, "band_gap_eV": {"HSE06": 0.573, "HSE06 with spin–orbit coupling": 0.459}, "HSE06_valleys_above_conduction_edge_eV": {"L": [0.03, 0.0, 0.01, 0.01], "Γ": [0.01], "Δ": [0.21, 0.21, 0.43], "X": [0.38, 0.34, 0.55]}, "splitting_of_top_two_valence_bands_from_its_parents_under_this_strain_eV": 0.112, "small_cells_own_highest_level_above_the_valence_edge_eV": 0.022, "structure_before_relaxing": {"cell_A": [[7.99, 0.0, 0.0], [0.0, 7.99, 0.0], [0.0, 0.0, 11.624]], "symbols": ["Ge", "Ge", "Ge", "Ge", "Ge", "Ge", "Ge", "Ge", "Ge", "Ge", "Ge", "Ge", "Ge", "Ge", "Ge", "Ge", "Ge", "Ge", "Ge", "Ge", "Ge", "Ge", "Sn", "Ge", "Ge", "Ge", "Ge", "Ge", "Ge", "Sn", "Ge", "Sn"], "positions_A": [[0.0, 0.0, 0.727], [1.998, 0.0, 2.18], [1.998, 1.998, 3.633], [0.0, 1.998, 5.086], [0.0, 0.0, 6.539], [1.998, 0.0, 7.992], [1.998, 1.998, 9.445], [0.0, 1.998, 10.898], [0.0, 3.995, 0.727], [1.998, 3.995, 2.18], [1.998, 5.993, 3.633], [0.0, 5.993, 5.086], [0.0, 3.995, 6.539], [1.998, 3.995, 7.992], [1.998, 5.993, 9.445], [0.0, 5.993, 10.898], [3.995, 0.0, 0.727], [5.993, 0.0, 2.18], [5.993, 1.998, 3.633], [3.995, 1.998, 5.086], [3.995, 0.0, 6.539], [5.993, 0.0, 7.992], [5.993, 1.998, 9.445], [3.995, 1.998, 10.898], [3.995, 3.995, 0.727], [5.993, 3.995, 2.18], [5.993, 5.993, 3.633], [3.995, 5.993, 5.086], [3.995, 3.995, 6.539], [5.993, 3.995, 7.992], [5.993, 5.993, 9.445], [3.995, 5.993, 10.898]]}, "structure_after_relaxing": {"cell_A": [[7.99, 0.0, 0.0], [0.0, 7.99, 0.0], [0.0, 0.0, 11.611]], "symbols": ["Ge", "Ge", "Ge", "Ge", "Ge", "Ge", "Ge", "Ge", "Ge", "Ge", "Ge", "Ge", "Ge", "Ge", "Ge", "Ge", "Ge", "Ge", "Ge", "Ge", "Ge", "Ge", "Sn", "Ge", "Ge", "Ge", "Ge", "Ge", "Ge", "Sn", "Ge", "Sn"], "positions_A": [[0.034, -0.014, 0.767], [1.982, -0.003, 2.222], [1.981, 1.98, 3.624], [0.018, 1.978, 5.052], [0.019, 0.001, 6.487], [1.981, 0.016, 7.964], [1.992, 1.996, 9.448], [0.098, 1.989, 10.991], [0.018, 4.016, 0.749], [1.982, 3.998, 2.224], [1.996, 6.009, 3.609], [0.031, 6.006, 5.037], [0.1, 3.988, 6.407], [1.977, 3.974, 7.952], [1.918, 5.988, 9.347], [0.026, 6.012, 10.893], [3.966, 0.062, 0.85], [6.01, 0.014, 2.203], [6.01, 1.996, 3.65], [3.977, 1.978, 5.053], [3.978, -0.017, 6.511], [6.011, -0.051, 7.885], [5.983, 1.92, 9.528], [3.885, 1.984, 11.004], [3.98, 3.933, 0.831], [6.01, 3.98, 2.203], [5.993, 5.992, 3.631], [3.962, 6.007, 5.036], [3.887, 4.004, 6.428], [6.003, 4.058, 7.879], [6.089, 6.085, 9.421], [3.986, 6.006, 10.897]]}}, "superlattice_before_relaxing": {"cell_A": [[7.99, 0.0, 0.0], [0.0, 7.99, 0.0], [0.0, 0.0, 33.903]], "symbols": ["Si", "Ge", "Ge", "Ge", "Ge", "Ge", "Si", "Ge", "Si", "Ge", "Si", "Ge", "Ge", "Ge", "Ge", "Ge", "Si", "Si", "Si", "Ge", "Ge", "Ge", "Ge", "Si", "Si", "Ge", "Ge", "Si", "Ge", "Si", "Ge", "Si", "Si", "Ge", "Ge", "Ge", "Si", "Ge", "Si", "Ge", "Si", "Si", "Si", "Ge", "Si", "Ge", "Ge", "Si", "Ge", "Ge", "Ge", "Ge", "Ge", "Ge", "Ge", "Ge", "Ge", "Ge", "Ge", "Ge", "Ge", "Ge", "Ge", "Ge", "Ge", "Ge", "Ge", "Ge", "Ge", "Ge", "Sn", "Ge", "Ge", "Ge", "Ge", "Ge", "Ge", "Sn", "Ge", "Sn", "Ge", "Ge", "Ge", "Ge", "Ge", "Ge", "Ge", "Ge", "Ge", "Ge", "Ge", "Ge", "Ge", "Ge", "Ge", "Ge"], "positions_A": [[7.965, 0.001, 0.714], [2.009, 7.959, 2.034], [2.001, 2.001, 3.412], [7.955, 1.997, 4.776], [0.004, 0.003, 6.19], [2.011, 0.027, 7.591], [2.029, 1.995, 8.975], [0.024, 1.998, 10.331], [0.003, 3.995, 0.7], [2.009, 4.027, 2.033], [2.027, 5.989, 3.433], [0.023, 5.992, 4.783], [7.963, 3.991, 6.207], [2.012, 3.968, 7.59], [2.024, 5.996, 8.983], [7.977, 5.992, 10.356], [4.021, 0.004, 0.665], [5.982, 0.026, 2.026], [5.989, 1.972, 3.383], [4.031, 1.997, 4.773], [3.991, 7.966, 6.152], [5.979, 7.982, 7.568], [5.961, 2.026, 8.946], [3.973, 1.999, 10.33], [3.991, 3.992, 0.651], [5.981, 3.968, 2.026], [5.963, 6.02, 3.405], [3.974, 5.992, 4.779], [4.023, 4.019, 6.168], [5.98, 4.003, 7.566], [5.964, 5.964, 8.953], [4.007, 5.992, 10.352], [7.965, 0.001, 11.704], [2.009, 7.959, 13.024], [2.001, 2.001, 14.403], [7.955, 1.997, 15.767], [0.003, 3.995, 11.69], [2.009, 4.027, 13.024], [2.027, 5.989, 14.424], [0.023, 5.992, 15.773], [4.021, 0.004, 11.656], [5.982, 0.026, 13.017], [5.989, 1.972, 14.374], [4.031, 1.997, 15.764], [3.991, 3.992, 11.642], [5.981, 3.968, 13.017], [5.963, 6.02, 14.396], [3.974, 5.992, 15.77], [0.034, 7.976, 17.253], [1.982, 7.987, 18.708], [1.981, 1.98, 20.11], [0.018, 1.978, 21.538], [0.019, 0.001, 22.973], [1.981, 0.016, 24.45], [1.992, 1.996, 25.934], [0.098, 1.989, 27.477], [0.018, 4.016, 17.235], [1.982, 3.998, 18.711], [1.996, 6.009, 20.095], [0.031, 6.006, 21.523], [0.1, 3.988, 22.893], [1.977, 3.974, 24.438], [1.918, 5.988, 25.833], [0.026, 6.012, 27.379], [3.966, 0.062, 17.336], [6.01, 0.014, 18.689], [6.01, 1.996, 20.136], [3.977, 1.978, 21.539], [3.978, 7.974, 22.997], [6.011, 7.939, 24.371], [5.983, 1.92, 26.014], [3.885, 1.984, 27.49], [3.98, 3.933, 17.317], [6.01, 3.98, 18.689], [5.993, 5.992, 20.117], [3.962, 6.007, 21.522], [3.887, 4.004, 22.914], [6.003, 4.058, 24.365], [6.089, 6.085, 25.907], [3.986, 6.006, 27.383], [0.034, 7.976, 28.865], [1.982, 7.987, 30.319], [1.981, 1.98, 31.722], [0.018, 1.978, 33.149], [0.018, 4.016, 28.846], [1.982, 3.998, 30.322], [1.996, 6.009, 31.706], [0.031, 6.006, 33.134], [3.966, 0.062, 28.947], [6.01, 0.014, 30.301], [6.01, 1.996, 31.748], [3.977, 1.978, 33.15], [3.98, 3.933, 28.928], [6.01, 3.98, 30.301], [5.993, 5.992, 31.728], [3.962, 6.007, 33.133]]}, "superlattice_after_relaxing": {"cell_A": [[7.99, 0.0, 0.0], [0.0, 7.99, 0.0], [0.0, 0.0, 33.903]], "symbols": ["Si", "Ge", "Ge", "Ge", "Ge", "Ge", "Si", "Ge", "Si", "Ge", "Si", "Ge", "Ge", "Ge", "Ge", "Ge", "Si", "Si", "Si", "Ge", "Ge", "Ge", "Ge", "Si", "Si", "Ge", "Ge", "Si", "Ge", "Si", "Ge", "Si", "Si", "Ge", "Ge", "Ge", "Si", "Ge", "Si", "Ge", "Si", "Si", "Si", "Ge", "Si", "Ge", "Ge", "Si", "Ge", "Ge", "Ge", "Ge", "Ge", "Ge", "Ge", "Ge", "Ge", "Ge", "Ge", "Ge", "Ge", "Ge", "Ge", "Ge", "Ge", "Ge", "Ge", "Ge", "Ge", "Ge", "Sn", "Ge", "Ge", "Ge", "Ge", "Ge", "Ge", "Sn", "Ge", "Sn", "Ge", "Ge", "Ge", "Ge", "Ge", "Ge", "Ge", "Ge", "Ge", "Ge", "Ge", "Ge", "Ge", "Ge", "Ge", "Ge"], "positions_A": [[7.96, -0.011, 0.67], [2.006, 7.956, 2.0], [1.997, 2.006, 3.376], [7.957, 1.998, 4.762], [0.008, 0.005, 6.186], [2.013, 0.03, 7.597], [2.03, 1.995, 8.989], [0.026, 1.999, 10.353], [-0.01, 4.011, 0.65], [2.007, 4.034, 1.986], [2.028, 5.988, 3.408], [0.028, 5.992, 4.773], [7.965, 3.991, 6.203], [2.012, 3.967, 7.596], [2.026, 5.997, 8.995], [7.978, 5.992, 10.376], [4.028, 0.004, 0.646], [5.987, 0.02, 2.004], [5.993, 1.972, 3.36], [4.028, 1.999, 4.751], [3.988, 7.969, 6.144], [5.979, 7.982, 7.569], [5.962, 2.026, 8.958], [3.974, 1.999, 10.348], [4.008, 3.996, 0.624], [5.987, 3.976, 2.007], [5.964, 6.022, 3.396], [3.971, 5.992, 4.767], [4.022, 4.018, 6.163], [5.98, 4.002, 7.569], [5.964, 5.963, 8.965], [4.007, 5.991, 10.372], [7.966, 0.001, 11.732], [2.012, 7.959, 13.057], [2.004, 1.993, 14.452], [7.948, 1.992, 15.816], [0.007, 3.995, 11.72], [2.012, 4.024, 13.067], [2.029, 5.994, 14.468], [0.016, 5.992, 15.816], [4.023, 0.004, 11.681], [5.982, 0.026, 13.049], [5.986, 1.973, 14.412], [4.037, 1.992, 15.825], [3.99, 3.991, 11.668], [5.981, 3.965, 13.044], [5.963, 6.015, 14.426], [3.983, 5.993, 15.817], [-0.018, 7.988, 17.24], [2.006, 7.995, 18.608], [2.017, 1.971, 20.052], [0.021, 1.974, 21.467], [0.023, 0.012, 22.945], [1.977, 0.019, 24.441], [1.989, 1.995, 25.931], [0.105, 1.986, 27.485], [-0.013, 3.991, 17.245], [2.007, 3.986, 18.643], [1.996, 6.014, 20.027], [0.048, 6.008, 21.501], [0.105, 3.975, 22.858], [1.971, 3.968, 24.427], [1.915, 5.987, 25.824], [0.031, 6.015, 27.383], [4.012, -0.034, 17.213], [5.983, -0.021, 18.681], [5.975, 1.994, 20.092], [3.974, 1.975, 21.532], [3.973, 7.971, 22.988], [6.014, 7.944, 24.359], [5.98, 1.921, 26.021], [3.872, 1.981, 27.501], [4.009, 4.024, 17.218], [5.984, 4.01, 18.681], [5.991, 5.989, 20.135], [3.942, 6.008, 21.503], [3.88, 4.006, 22.903], [6.008, 4.056, 24.35], [6.092, 6.087, 25.903], [3.981, 6.008, 27.387], [0.049, 7.974, 28.884], [1.976, 7.981, 30.39], [1.969, 2.003, 31.777], [-0.003, 1.998, 33.225], [0.025, 4.019, 28.853], [1.977, 4.01, 30.356], [1.995, 5.991, 31.798], [-0.029, 5.997, 33.182], [3.948, 0.06, 28.973], [6.014, 0.023, 30.298], [6.023, 1.998, 31.755], [4.0, 1.998, 33.165], [3.97, 3.933, 28.942], [6.014, 3.975, 30.298], [5.995, 5.995, 31.704], [4.024, 5.997, 33.177]]}, "run_times": ["r²SCAN+rVV10 relaxation of a strained layer in VASP, 2 runs (32 atoms): 1,155 to 2,381 s each on 16 vCPUs (AMD EPYC, Intel Xeon).", "r²SCAN and HSE06 levels of a strained layer in VASP, 2 runs (32 atoms): 1,655 to 4,188 s each on 16 vCPUs (AMD EPYC, Intel Xeon).", "r²SCAN levels of a strained layer, without and with spin–orbit coupling, in VASP, 2 runs (32 atoms): 476 to 790 s each on 16 vCPUs (AMD EPYC).", "r²SCAN relaxation of the superlattice in VASP (96 atoms): 1,974 s on 60 vCPUs (AMD EPYC)."]}